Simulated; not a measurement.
{"formula": "Ca2Ni3CuAs4", "space_group": "P-4m2", "property": "Bader charges", "method": {"name": "r²SCAN, with Bader's analysis of the density", "program": "our DFT code", "known_error": "In our tests on over 100 crystals, our DFT code's and VASP's mean charges of an element differed by 0.01 e in the median, and by about 0.3 e at most, in perchlorates, where our DFT code's match a calculation with all the electrons."}, "notes": ["Sites are numbered by element in the order of the structure's list, and are given only where an element's atoms differ by 0.05 e or more.", "A Bader charge is not an oxidation state: in a salt it's usually smaller, and in an alloy it also counts how the atoms share the space.", "Our own script averages the atoms' charges, and gives any maximum of the density on a bond between two like atoms of a non-metal or metalloid to those atoms.", "Electrons between the atoms, as in an electride, count as an atom's unless the density has a maximum there."], "values": {"mean_charges_e": {"Ca": 1.42, "Ni": -0.13, "Cu": 0.09, "As": -0.63}, "charges_of_unlike_sites_e": {"Ni1": -0.05, "Ni2": -0.17, "As1": -0.42, "As2": -0.41, "As3": -0.85}, "mean_basin_volumes_Å3": {"Ca": 13.1, "Ni": 13.9, "Cu": 13.8, "As": 20.8}}, "structure": {"cell": {"a": 4.136, "c": 9.632}, "sites": [["Ca", "2g", 0, 0.5, 0.2503], ["Ni", "1a", 0, 0, 0], ["Ni", "2g", 0, 0.5, 0.6195], ["Cu", "1b", 0.5, 0.5, 0], ["As", "1c", 0.5, 0.5, 0.5], ["As", "1d", 0, 0, 0.5], ["As", "2g", 0, 0.5, 0.8628]], "relaxed_in": "r²SCAN", "starting_structure": "a calculated one from the Alexandria database"}, "ground_state": {"method": "r²SCAN", "program": "our DFT code", "energy_above_hull_meV_per_atom": 12, "magnetic_order": "none"}, "run_times": {"this_property": ["Our DFT code, r²SCAN single point with Bader charges (10 atoms, 576 k-points): 56 s on 4 vCPUs (AMD EPYC)."]}}